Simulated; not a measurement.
{"title": "K dissolved in IrSi", "series": ["Guests in IrSi, on the Ir site", "Guests in IrSi, on the Si site", "K in silicides, on a metal's site", "K in silicides, on a non-metal's site"], "method": "Plane-wave PAW DFT in our DFT code, in a neutral periodic cell of the ideal crystal, of fixed size, at 0 K, with no zero-point energy or spin–orbit coupling. The learned potential PET-OMat-S 1.0 proposed starting structures, and gives none of the values. r²SCAN relaxed them with quicker settings: a 2×2×2 k-mesh, a smearing of 0.2 eV, coarser grids, larger cores for a host's late metals, and plane waves that fade out around 390 eV. r²SCAN's energies are single points at those structures, on a 6×6×5 mesh (interpolated from a coarser one) with that cutoff at 570 eV and a search for lower electronic and magnetic states, and are extrapolated from a smearing of 0.1 eV to none. PBEsol, RPBE and optB86b-vdW gave single points on the coarse mesh, with spin only where r²SCAN has moments and with those structures stretched to each one's own lattice, and take r²SCAN's correction for the mesh.", "definitions": "A solution energy is that of putting one guest atom in the crystal, and is positive where that costs energy. The guest comes from body-centred cubic K. A removed host atom goes to a reservoir at either of two limits. Each is where the host meets that pure element (face-centred cubic Ir; diamond-cubic Si) or, if that comes first, where the other element's vacancies cost nothing. Each method has its own limits, which are named as in r²SCAN. These are outer bounds, which ignore antisites, the host's other compounds and any that the guest would form. A relaxation volume is by how much the defect would swell the crystal at a fixed shape (which the bulk modulus also assumes), from the cell's pressure. The strain energy is roughly what that swelling would take off the solution energy, and hasn't been taken off. A route's highest saddle includes the making of any vacancy, and so is its activation energy in equilibrium, along its easiest direction. Routes and sites that aren't listed aren't compared, and may be lower.", "known_errors": "These solution energies haven't been checked against measurements. In compounds, activation energies were on average 51% off the measured ones, and 9 of 10 were too high. That misses our mark for the values. In tests, a final mesh 1.6 times as dense moved 9 solution energies by 0.03 eV on average (0.9% of their size, and 0.06 eV at most). Cells of twice the size moved 15 solution energies by 0.05 eV on average (1.4% of their size, and 0.19 eV at most). VASP in our DFT code's place moved 9 solution energies by 0.01 eV on average (0.3% of their size, and 0.03 eV at most).", "doubts": ["Some of these results are doubtful; see the notes after them."], "host": {"name": "IrSi", "structure": "MnP type", "space_group": "Pnma (62)", "r²SCAN lattice constants, Å": [5.54, 3.259, 6.265], "r²SCAN bulk modulus, GPa": 242, "supercell": "96 sites, at least 11.61 Å from their images", "formation energy, eV per atom": {"r²SCAN": -0.73, "PBEsol": -0.73, "RPBE": -0.66, "optB86b-vdW": -0.65}, "r²SCAN mean Bader charges, e": {"Ir": -1.32, "Si": 1.32}, "r²SCAN chemical potentials, in eV from the pure elements'": {"Ir-rich": {"Ir": 0.0, "Si": -1.46}, "Si-rich": {"Ir": -1.46, "Si": 0.0}}}, "sites": {"on the Ir site": {"solution energy, eV": {"against pure Ir": {"r²SCAN": 5.56, "PBEsol": 5.42, "RPBE": 5.47, "optB86b-vdW": 4.91}, "Ir-rich": {"r²SCAN": 5.56, "PBEsol": 5.42, "RPBE": 5.47, "optB86b-vdW": 4.91}, "Si-rich": {"r²SCAN": 4.09, "PBEsol": 3.97, "RPBE": 4.15, "optB86b-vdW": 3.61}}, "agreement": "r²SCAN, PBEsol, RPBE and optB86b-vdW put its value against pure Ir from 4.91 to 5.56 eV, a spread of 12% of r²SCAN's value.", "in r²SCAN": {"guest's nearest atoms' distances, Å": {"Si": [2.69, 2.69, 2.72, 2.73, 2.74, 3.0], "Ir": [2.89, 2.92, 2.95, 2.95, 3.28, 3.29]}, "guest's Bader charge, e": 0.57, "guest's Bader volume, Å³": 12.8, "guest's moment, μB": 0.0, "relaxation volume, Å³": 15.9, "those distances in the perfect crystal, Å": {"Si": [2.4, 2.4, 2.44, 2.46, 2.56, 2.56], "Ir": [2.83, 2.83, 3.04, 3.04]}, "guest's distance from the site, Å": 0.23, "largest move of a host atom, Å": 0.43, "strain energy of the fixed cell, eV": 0.14, "atoms around the guest (x y z from it, Å)": "Si 1.89 1.79 -0.65; Si 1.90 -1.80 -0.65; Si -2.11 0.00 -1.70; Si -1.21 1.75 1.71; Si -1.21 -1.76 1.72; Ir 2.78 0.00 0.78; Ir -2.81 -0.01 0.79; Ir -0.05 1.75 -2.38; Ir -0.05 -1.75 -2.38; Si 1.34 0.00 2.68; Ir -0.02 3.28 0.22; Ir -0.02 -3.28 0.22"}}, "on the Si site": {"solution energy, eV": {"against pure Si": {"r²SCAN": 6.1, "PBEsol": 6.2, "RPBE": 6.14, "optB86b-vdW": 5.66}, "Ir-rich": {"r²SCAN": 4.63, "PBEsol": 4.75, "RPBE": 4.81, "optB86b-vdW": 4.37}, "Si-rich": {"r²SCAN": 6.1, "PBEsol": 6.2, "RPBE": 6.14, "optB86b-vdW": 5.66}}, "agreement": "r²SCAN, PBEsol, RPBE and optB86b-vdW put its value against pure Si from 5.66 to 6.20 eV, a spread of 9% of r²SCAN's value.", "in r²SCAN": {"guest's nearest atoms' distances, Å": {"Ir": [2.68, 2.68, 2.68, 2.77, 2.77, 2.86], "Si": [2.94, 2.94, 3.26, 3.28, 3.28]}, "guest's Bader charge, e": 0.59, "guest's Bader volume, Å³": 12.7, "guest's moment, μB": 0.0, "relaxation volume, Å³": 14.5, "those distances in the perfect crystal, Å": {"Ir": [2.4, 2.4, 2.44, 2.46, 2.56, 2.56], "Si": [2.71, 2.71]}, "guest's distance from the site, Å": 0.25, "largest move of a host atom, Å": 0.36, "strain energy of the fixed cell, eV": 0.12, "atoms around the guest (x y z from it, Å)": "Ir 1.66 0.00 -2.10; Ir 1.61 1.95 0.88; Ir 1.61 -1.95 0.88; Ir -1.33 1.93 1.47; Ir -1.33 -1.93 1.47; Ir -1.28 0.00 -2.55; Si -2.29 1.61 -0.90; Si -2.29 -1.61 -0.90; Si 2.48 0.00 2.12; Si -0.19 3.27 -0.14; Si -0.19 -3.27 -0.14"}}}, "compared": {"Ir-rich": {"lowest of these sites": {"r²SCAN": "Si site", "PBEsol": "Si site", "RPBE": "Si site", "optB86b-vdW": "Si site"}, "each route's highest saddle over the guest on its lowest site, or in a pair with a vacancy where that lies lower, eV": {"by Si vacancies": {"r²SCAN": 2.62, "PBEsol": 2.57, "RPBE": 2.39, "optB86b-vdW": 2.61}}, "such a pair's depth under the lowest site, with its vacancy paid for and with no clusters, eV": {"on Si sites": {"PBEsol": 0.01, "RPBE": 0.33, "optB86b-vdW": 0.15}}}, "Si-rich": {"lowest of these sites": {"r²SCAN": "Ir site", "PBEsol": "Ir site", "RPBE": "Ir site", "optB86b-vdW": "Ir site"}, "each route's highest saddle over the guest on its lowest site, eV": {"by Si vacancies": {"r²SCAN": 5.76, "PBEsol": 6.25, "RPBE": 5.38, "optB86b-vdW": 5.8}}}}, "notes_on_the_results": {"doubts": ["In r²SCAN the guest and a vacancy on the Si sites still attract by 0.35 eV when 4.81 Å apart. If that comes from the cell's size, that site's solution, binding and activation energies are off by up to as much.", "The route by Si vacancies has doubts, which its own record lists."]}, "run_times": ["r²SCAN relaxation of the perfect supercell, in our DFT code (96 atoms): 40 s on 16 vCPUs (AMD EPYC).", "r²SCAN single points at the full cutoff, on the fine mesh with a search for lower electronic states, and on the coarse mesh, in our DFT code, 3 runs (96 atoms): 29 to 37 s each on one H100.", "single points in PBEsol, RPBE, optB86b-vdW, in our DFT code, 3 runs (96 atoms): 10 to 12 s each on one H100.", "relaxations of a reference crystal or molecule in each functional, in our DFT code, 8 runs (1 to 8 atoms): 8 to 105 s each on 8 vCPUs (AMD EPYC, Intel Xeon 6975P-C).", "a search for single sites' forms with the learned potential PET-OMat-S 1.0, which only proposes structures, 2 runs (96 atoms): 40 to 65 s each on 4 vCPUs (AMD EPYC).", "r²SCAN relaxations of one site, in our DFT code, 2 runs (96 atoms): 67 to 79 s each on 8 vCPUs (AMD EPYC 9755)."]}